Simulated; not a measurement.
{"formula": "InGaSe3", "space_group": "Cmc2_1", "property": "large polarons", "method": {"name": "r²SCAN+rVV10, by Fröhlich's model and Feynman's solution of it, from the band masses, the Born charges and the vibrations at Γ, with the response to a field in r²SCAN", "program": "dft", "known_error": "In our tests on six simple semiconductors and halides, the electrons' coupling lay within 20% of the value that follows from measurements in five (listed by Devreese, arXiv:cond-mat/0004497) and was half of it in CuCl (whose measured phonon we took from memory), and holes, edges of d or f bands and compounds of Pb, Bi or Po weren't tested."}, "notes": ["Spin–orbit coupling is left out. Where the edge is made of the p, d or f levels of In or Se, it can change a mass severalfold, and the other values change with the mass.", "Masses are in electron masses, at the polar phonons' energy from each band edge, and α is the Fröhlich coupling. The model leaves out short-range forces, which can trap a carrier whatever its α.", "Here k is in the reciprocal vectors of the cell that is given.", "The remaining notes are on the crystal's structure and ground state.", "The gap in r²SCAN+rVV10 is typically 20 to 30% too narrow, by our tests."], "caution": "Some of these results are doubtful; see the notes after them.", "structure": {"cell": {"a": 3.928, "b": 20.227, "c": 6.449}, "sites": [["In", "4a", 0, 0.1654, 0], ["Ga", "4a", 0, 0.383, 0.0587], ["Se", "4a", 0, 0.0632, 0.7089], ["Se", "4a", 0, 0.2778, 0.2459], ["Se", "4a", 0, 0.3993, 0.6953]], "relaxed_in": "r²SCAN+rVV10", "starting_structure": "a calculated one from the Alexandria database"}, "values": {"electron_frohlich_coupling": 0.455, "electron_polaron_binding_meV": 12, "electron_polaron_mass_m_e": 0.16, "hole_frohlich_coupling": 1.08, "hole_polaron_binding_meV": 28, "hole_polaron_mass_m_e": 0.82, "mean_longitudinal_polar_phonon_meV": 26}, "ground_state": {"method": "r²SCAN+rVV10", "program": "dft", "energy_above_hull_meV_per_atom": 0, "magnetic_order": "none"}, "notes_on_the_results": {"notes": ["ε∞ is 7.45 and ε₀ is 12.2, and 1/ε∞ − 1/ε₀, as a mean over directions, is 0.0509. The longitudinal polar modes that screen most lie between 15 and 36 meV.", "Electrons, at Γ: the conductivity mass is 0.15, and α uses ⟨√m⟩² = 0.15. Summed over the polar modes, α is 0.45, and with a mean phonon of 26 meV the length √(ħ/2mω) is 31.9 Å. The polaron is bound by 11.7 meV, and its mass is 0.16.", "Holes, at a point near k = (0.15, 0.47, 0): the conductivity mass is 0.64, and α uses ⟨√m⟩² = 0.81. Summed over the polar modes, α is 1.08, and with a mean phonon of 26 meV the length √(ħ/2mω) is 13.6 Å. The polaron is bound by 28.1 meV, and its mass is 0.82. With the band's anisotropy, the coupling is taken to add to the polaron's mass as α = 1.36 would in a round band. By direction and band, the masses run from about 0.29 to 1.9 or more, so one mass stands for them only roughly.", "With so narrow a calculated gap, ε∞ and a light band's mass can be far off, and the polarons' values with them."]}, "run_times": {"this_property": ["r²SCAN+rVV10 finite-difference Γ-point phonons with their ground state (10 atoms, 60 k-points): 10 min on 16 vCPUs (AMD EPYC).", "r²SCAN DFPT permittivity and Born charges with their ground state (10 atoms, 60 k-points, 512-point k-mesh for the field's response in a reduced basis): 5.2 min on 16 vCPUs (Intel Xeon).", "r²SCAN+rVV10 single point with band energies, 2 runs (10 atoms, 36 k-points): 10 s (bands at 56 k-points) and 19 s (bands at 197 k-points) on 16 vCPUs (AMD EPYC).", "r²SCAN+rVV10 single point with band energies (10 atoms, 36 k-points, bands at 1 k-point): 22 s on 4 vCPUs (AMD EPYC).", "Together these used 4.3 vCPU-hours."]}}